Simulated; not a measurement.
{"formula": "SrLaAl3O7", "space_group": "Cmm2", "property": "Raman spectrum", "method": {"name": "harmonic modes at Γ, from force constants, Born charges and Raman tensors by perturbation theory in r²SCAN, with Placzek's formula for a powder's areas at 532 nm and 300 K, off resonance", "program": "The DFT code, with our own scripts for the modes, their symmetries and their areas", "known_error": "In our tests on 40 insulators, half of 110 measured Raman lines were met within 1.4%, and nine in ten within 7%; the line of largest area was the one that is measured strongest in 8 of 10 crystals (whose spectra we took from memory), and no efficiency was set against a measured one."}, "notes": ["Strongest means of largest area. Widths aren't calculated, and a narrow line may stand taller.", "Only a few kinds of bond are examined in naming a mode's motion, so it may also stretch others.", "Stability away from Γ wasn't calculated.", "The remaining notes are on the crystal's structure and ground state.", "The gap in r²SCAN is typically 20 to 30% too narrow, by our tests."], "values": {"lines_allowed_by_symmetry": 69, "strongest_line_cm-1": 593, "strongest_line_percent_of_area": 13, "strongest_line_efficiency_1e-9_per_cm_per_sr": 14, "total_efficiency_1e-9_per_cm_per_sr": 110, "lines": [{"frequency_cm-1": 68, "symmetry": "A2", "area_percent_of_strongest": 45, "kinetic_energy_and_motion": "La 66%, Sr 29%"}, {"frequency_cm-1": 79, "symmetry": "B2", "area_percent_of_strongest": 2, "kinetic_energy_and_motion": "La 65%, O 27%"}, {"frequency_cm-1": 91, "symmetry": "B1", "area_percent_of_strongest": 8, "kinetic_energy_and_motion": "Sr 58%, O 34%"}, {"frequency_cm-1": 92, "symmetry": "A2", "area_percent_of_strongest": "<1", "kinetic_energy_and_motion": "Sr 58%, O 21%, La 20%"}, {"frequency_cm-1": 121, "symmetry": "A1", "area_percent_of_strongest": 6, "kinetic_energy_and_motion": "Sr 56%, La 41%"}, {"frequency_cm-1": 124, "symmetry": "B2", "area_percent_of_strongest": 2, "kinetic_energy_and_motion": "Sr 65%, O 22%"}, {"frequency_cm-1": 126, "symmetry": "B1", "area_percent_of_strongest": 4, "kinetic_energy_and_motion": "La 57%, O 25%, Al 16%"}, {"frequency_cm-1": 144, "symmetry": "B1", "area_percent_of_strongest": 3, "kinetic_energy_and_motion": "Sr 57%, O 30%"}, {"frequency_cm-1": 149, "symmetry": "A1", "area_percent_of_strongest": 3, "kinetic_energy_and_motion": "La 45%, Sr 37%"}, {"frequency_cm-1": 151, "symmetry": "B2", "area_percent_of_strongest": 3, "kinetic_energy_and_motion": "La 50%, O 28%"}, {"frequency_cm-1": 177, "symmetry": "B1", "area_percent_of_strongest": "<1", "kinetic_energy_and_motion": "Sr 34%, Al 34%, O 28%"}, {"frequency_cm-1": 179, "symmetry": "B2", "area_percent_of_strongest": "<1", "kinetic_energy_and_motion": "O 39%, La 32%, Al 27%"}, {"frequency_cm-1": 188, "symmetry": "A1", "area_percent_of_strongest": 6, "kinetic_energy_and_motion": "Sr 40%, La 31%, O 23%"}, {"frequency_cm-1": 190, "symmetry": "A2", "area_percent_of_strongest": 25, "kinetic_energy_and_motion": "O 70%, Al 28%"}, {"frequency_cm-1": 201, "symmetry": "A2", "area_percent_of_strongest": "<1", "kinetic_energy_and_motion": "O 67%"}, {"frequency_cm-1": 204, "symmetry": "A1", "area_percent_of_strongest": 5, "kinetic_energy_and_motion": "Sr 34%, O 29%, La 23%"}, {"frequency_cm-1": 204, "symmetry": "B1", "area_percent_of_strongest": 11, "kinetic_energy_and_motion": "O 63%, Sr 20%, Al 18%"}, {"frequency_cm-1": 211, "symmetry": "B2", "area_percent_of_strongest": 13, "kinetic_energy_and_motion": "O 67%, Al 29%"}, {"frequency_cm-1": 219, "symmetry": "A1", "area_percent_of_strongest": 5, "kinetic_energy_and_motion": "O 67%, Al 20%"}, {"frequency_cm-1": 224, "symmetry": "A2", "area_percent_of_strongest": 42, "kinetic_energy_and_motion": "O 67%, Al 30%"}, {"frequency_cm-1": 229, "symmetry": "B2", "area_percent_of_strongest": 5, "kinetic_energy_and_motion": "O 69%, Al 20%"}, {"frequency_cm-1": 240, "symmetry": "B1", "area_percent_of_strongest": 6, "kinetic_energy_and_motion": "O 73%, Al 20%"}, {"frequency_cm-1": 248, "symmetry": "A2", "area_percent_of_strongest": 5, "kinetic_energy_and_motion": "O 92%"}, {"frequency_cm-1": 257, "symmetry": "B1", "area_percent_of_strongest": 5, "kinetic_energy_and_motion": "O 91%"}, {"frequency_cm-1": 265, "symmetry": "A1", "area_percent_of_strongest": 4, "kinetic_energy_and_motion": "O 72%, Al 25%"}, {"frequency_cm-1": 278, "symmetry": "B2", "area_percent_of_strongest": 29, "kinetic_energy_and_motion": "O 86%"}, {"frequency_cm-1": 282, "symmetry": "A1", "area_percent_of_strongest": 10, "kinetic_energy_and_motion": "O 83%"}, {"frequency_cm-1": 290, "symmetry": "B1", "area_percent_of_strongest": 15, "kinetic_energy_and_motion": "O 74%, Al 25%"}, {"frequency_cm-1": 296, "symmetry": "A1", "area_percent_of_strongest": 10, "kinetic_energy_and_motion": "O 56%, Al 37%"}, {"frequency_cm-1": 304, "symmetry": "A2", "area_percent_of_strongest": 25, "kinetic_energy_and_motion": "O 81%, Al 19%"}, {"frequency_cm-1": 317, "symmetry": "B2", "area_percent_of_strongest": 48, "kinetic_energy_and_motion": "O 69%, Al 30%"}, {"frequency_cm-1": 331, "symmetry": "B1", "area_percent_of_strongest": 1, "kinetic_energy_and_motion": "O 64%, Al 35%"}, {"frequency_cm-1": 335, "symmetry": "A1", "area_percent_of_strongest": 49, "kinetic_energy_and_motion": "O 63%, Al 35%"}, {"frequency_cm-1": 353, "symmetry": "A1", "area_percent_of_strongest": 22, "kinetic_energy_and_motion": "O 83%"}, {"frequency_cm-1": 355, "symmetry": "B2", "area_percent_of_strongest": 18, "kinetic_energy_and_motion": "O 75%, Al 24%"}, {"frequency_cm-1": 373, "symmetry": "B1", "area_percent_of_strongest": 2, "kinetic_energy_and_motion": "O 71%, Al 29%"}, {"frequency_cm-1": 383, "symmetry": "A2", "area_percent_of_strongest": 4, "kinetic_energy_and_motion": "O 62%, Al 36%"}, {"frequency_cm-1": 386, "symmetry": "B2", "area_percent_of_strongest": 2, "kinetic_energy_and_motion": "O 70%, Al 30%"}, {"frequency_cm-1": 391, "symmetry": "A2", "area_percent_of_strongest": 8, "kinetic_energy_and_motion": "O 65%, Al 35%"}, {"frequency_cm-1": 420, "symmetry": "B1", "area_percent_of_strongest": 5, "kinetic_energy_and_motion": "O 62%, Al 37%"}, {"frequency_cm-1": 420, "symmetry": "B2", "area_percent_of_strongest": 6, "kinetic_energy_and_motion": "O 57%, Al 42%"}, {"frequency_cm-1": 424, "symmetry": "A1", "area_percent_of_strongest": 28, "kinetic_energy_and_motion": "O 84%"}, {"frequency_cm-1": 480, "symmetry": "A1", "area_percent_of_strongest": 9, "kinetic_energy_and_motion": "O 87%"}, {"frequency_cm-1": 493, "symmetry": "B2", "area_percent_of_strongest": "<1", "kinetic_energy_and_motion": "O 91%"}, {"frequency_cm-1": 496, "symmetry": "B1", "area_percent_of_strongest": 2, "kinetic_energy_and_motion": "O 88%"}, {"frequency_cm-1": 544, "symmetry": "A2", "area_percent_of_strongest": 3, "kinetic_energy_and_motion": "O 79%, Al 21%; stretches Al–O"}, {"frequency_cm-1": 584, "symmetry": "A1", "area_percent_of_strongest": 35, "kinetic_energy_and_motion": "O 52%, Al 48%; stretches Al–O"}, {"frequency_cm-1": 587, "symmetry": "B1", "area_percent_of_strongest": 7, "kinetic_energy_and_motion": "O 69%, Al 31%; stretches Al–O"}, {"frequency_cm-1": 593, "symmetry": "A1", "area_percent_of_strongest": 100, "kinetic_energy_and_motion": "O 71%, Al 29%"}, {"frequency_cm-1": 597, "symmetry": "B2", "area_percent_of_strongest": 6, "kinetic_energy_and_motion": "O 64%, Al 36%; stretches Al–O"}, {"frequency_cm-1": 600, "symmetry": "A1", "area_percent_of_strongest": 10, "kinetic_energy_and_motion": "O 69%, Al 31%"}, {"frequency_cm-1": 632, "symmetry": "B1", "area_percent_of_strongest": 13, "kinetic_energy_and_motion": "Al 71%, O 29%; stretches Al–O"}, {"frequency_cm-1": 632, "symmetry": "A2", "area_percent_of_strongest": 3, "kinetic_energy_and_motion": "Al 59%, O 41%; stretches Al–O"}, {"frequency_cm-1": 664, "symmetry": "B2", "area_percent_of_strongest": "<1", "kinetic_energy_and_motion": "Al 70%, O 30%; stretches Al–O"}, {"frequency_cm-1": 669, "symmetry": "A1", "area_percent_of_strongest": 3, "kinetic_energy_and_motion": "Al 57%, O 43%; stretches Al–O"}, {"frequency_cm-1": 748, "symmetry": "B1", "area_percent_of_strongest": 11, "kinetic_energy_and_motion": "O 58%, Al 42%; stretches Al–O"}, {"frequency_cm-1": 752, "symmetry": "B1", "area_percent_of_strongest": 7, "kinetic_energy_and_motion": "O 67%, Al 33%; stretches Al–O"}, {"frequency_cm-1": 754, "symmetry": "A1", "area_percent_of_strongest": 10, "kinetic_energy_and_motion": "O 60%, Al 40%; stretches Al–O"}, {"frequency_cm-1": 762, "symmetry": "B2", "area_percent_of_strongest": 11, "kinetic_energy_and_motion": "O 62%, Al 38%; stretches Al–O"}, {"frequency_cm-1": 769, "symmetry": "A2", "area_percent_of_strongest": 2, "kinetic_energy_and_motion": "O 74%, Al 25%; stretches Al–O"}, {"frequency_cm-1": 778, "symmetry": "A1", "area_percent_of_strongest": 9, "kinetic_energy_and_motion": "O 58%, Al 42%; stretches Al–O"}, {"frequency_cm-1": 787, "symmetry": "B2", "area_percent_of_strongest": 6, "kinetic_energy_and_motion": "O 69%, Al 31%; stretches Al–O"}, {"frequency_cm-1": 795, "symmetry": "B1", "area_percent_of_strongest": 2, "kinetic_energy_and_motion": "O 72%, Al 28%; stretches Al–O"}, {"frequency_cm-1": 801, "symmetry": "B2", "area_percent_of_strongest": 1, "kinetic_energy_and_motion": "O 71%, Al 29%; stretches Al–O"}, {"frequency_cm-1": 815, "symmetry": "A1", "area_percent_of_strongest": 5, "kinetic_energy_and_motion": "O 78%, Al 22%; stretches Al–O"}, {"frequency_cm-1": 834, "symmetry": "A1", "area_percent_of_strongest": 3, "kinetic_energy_and_motion": "O 80%, Al 19%; stretches Al–O"}, {"frequency_cm-1": 843, "symmetry": "A2", "area_percent_of_strongest": "<1", "kinetic_energy_and_motion": "O 76%, Al 24%; stretches Al–O"}, {"frequency_cm-1": 889, "symmetry": "B1", "area_percent_of_strongest": 1, "kinetic_energy_and_motion": "O 78%, Al 22%; stretches Al–O"}, {"frequency_cm-1": 937, "symmetry": "B2", "area_percent_of_strongest": "<1", "kinetic_energy_and_motion": "O 77%, Al 23%; stretches Al–O"}], "optical_modes_by_where_symmetry_allows_them": {"Raman": "13A2", "Raman and infrared": "20A1 + 18B1 + 18B2"}, "mean_electronic_permittivity": 3.1}, "structure": {"cell": {"a": 11.126, "b": 11.202, "c": 5.23}, "sites": [["Sr", "4d", 0.161, 0, 0], ["La", "4e", 0, 0.3363, 0.0176], ["Al", "4c", 0.25, 0.25, 0.5092], ["Al", "4d", 0.357, 0, 0.547], ["Al", "4e", 0, 0.1431, 0.4715], ["O", "2a", 0, 0, 0.3463], ["O", "2b", 0, 0.5, 0.6904], ["O", "4d", 0.3664, 0, 0.215], ["O", "4e", 0, 0.1496, 0.8021], ["O", "8f", 0.1238, 0.2134, 0.3189], ["O", "8f", 0.2082, 0.3742, 0.6951]], "relaxed_in": "r²SCAN", "starting_structure": "a calculated one from the Materials Project"}, "ground_state": {"method": "r²SCAN", "program": "dft", "energy_above_hull_meV_per_atom": 2, "magnetic_order": "none"}, "notes_on_the_results": {"notes": ["In the vibration at 593 cm⁻¹, with the largest move of an atom taken as 0.1 Å, the first-order changes of length include +0.01 to +0.09 Å for Al–O (1.73 to 1.78 Å long, and changing most at 1.73), −0.06 to −0.02 Å for La–O (2.38 to 2.58 Å long, and changing most at 2.51) and −0.07 to −0.01 Å for Sr–O (2.55 to 2.94 Å long, and changing most at 2.55).", "For the three strongest lines, the sites with at least 15% of the kinetic energy are: O1 (19%) and Al3 (18%) in the A1 line at 593 cm⁻¹; O3 (29%) and Al2 (16%) in the A1 line at 335 cm⁻¹; O4 (23%), Al3 (21%) and O5 (16%) in the B2 line at 317 cm⁻¹. An element's sites are numbered in the structure's order.", "Polar modes are given at their transverse frequencies, with only the Raman area that is scattered within about 15 cm⁻¹ of those. Their longitudinal and oblique waves scatter at other frequencies, up to 960 cm⁻¹, and are left out of the lines, the total and the shares."]}, "run_times": {"this_property": ["r²SCAN DFPT Γ-point phonons, permittivity and Born charges with their ground state (24 atoms, 24 k-points, further k-points of its own for the field's response): 52 s on 16 vCPUs (AMD EPYC).", "r²SCAN DFPT Raman tensors and χ⁽²⁾ with their ground state (24 atoms, 12 k-points, 36-point k-mesh for the density and further k-points of its own for the field's response): 53 s on 16 vCPUs (AMD EPYC).", "Together these used 28 vCPU-minutes."]}}